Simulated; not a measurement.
{"formula": "TiMn2", "space_group": "P6_3/mmc", "property": "phonon spectrum", "method": {"name": "harmonic phonons by finite displacements in r²SCAN", "program": "The DFT code for the forces and phonopy 4.13 for the interpolation, with our own scripts for the force constants and sums", "known_error": "In our tests on crystals that r²SCAN makes magnetic metals, the highest optical frequency at Γ, without any longitudinal shift, was typically 4% from the measured one and at worst 19% (12 crystals), but it gave a stable ferromagnet (hcp Co) a large imaginary mode in two programs."}, "notes": ["The force constants are from frozen waves at 6 distinct wavevectors, on a superlattice that is at least 9 Å across. One 10.5 Å across wasn't run, since it might have passed our limits on one calculation's memory, time or number of runs.", "Its magnetic state has less symmetry than its space group, as has any distortion that comes with it, which can split modes, and where it makes two kinds of one named point, the softer is listed.", "The electrons are smeared by 0.15 eV, which weakens any anomaly that comes from the Fermi surface.", "On a superlattice under 10 Å across the displacements may be off by 5% or more, since it has few of the long waves on which they rest.", "The sums over the modes are given whether or not the crystal survives to each temperature, and leave out anharmonicity, thermal expansion, the electrons' part and the spins' part.", "The k-points can move a metal's low modes far: in our tests a denser mesh raised one by half in one metal, and made a large imaginary one real in another.", "An instability that the Fermi surface causes between the calculated wavevectors could be missed, as could a weak one to a uniform strain.", "The Debye temperature is that of a Debye spectrum with the same mean frequency, and can lie far from the usual one, which rests on the sound waves.", "The dispersion's lines are in the reciprocal axes of the conventional cell, and run from Γ up to the wave that doubles the primitive cell. A point with * is interpolated, which is least sure for the lowest branches, and can make a real mode imaginary. On a superlattice under 10 Å across, a low mode with * can be off by half or more, as one was in our test of HfVGe. The moments make some equivalent directions unlike. Each line is only one of those, and its indices don't say which.", "The remaining notes are on the crystal's structure and ground state.", "r²SCAN can give a metal moments that are too large, or that the real one lacks, and can choose the wrong order."], "caution": "The crystal's structure or ground state is in some doubt; see the notes after the results.", "structure": {"cell": {"a": 4.985, "c": 7.91}, "sites": [["Ti", "4f", "1/3", "2/3", 0.0695], ["Mn", "2a", 0, 0, 0], ["Mn", "6h", 0.8277, 0.6554, 0.25]], "relaxed_in": "r²SCAN", "starting_structure": "a measured one from the Crystallography Open Database"}, "values": {"has_imaginary_modes": false, "highest_frequency_cm-1": 375, "optical_frequencies_at_gamma_cm-1": [125, 133, 136, 154, 160, 162, 164, 170, 174, 181, 187, 196, 198, 208, 210, 211, 213, 216, 232, 235, 235, 237, 241, 242, 257, 257, 264, 275, 288, 290, 291, 364, 375], "frequencies_at_zone_boundary_cm-1": {"A": [76, 76, 78, 78, 119, 119, 161, 161, 163, 163, 170, 170, 186, 186, 189, 189, 200, 200, 223, 223, 227, 227, 235, 235, 245, 245, 248, 248, 264, 264, 272, 272, 291, 291, 371, 371], "M": [116, 126, 140, 149, 149, 151, 164, 173, 173, 174, 175, 186, 192, 195, 198, 203, 208, 210, 219, 219, 221, 223, 232, 234, 236, 237, 244, 246, 247, 253, 267, 277, 283, 284, 342, 351], "L": [130, 130, 139, 139, 146, 146, 159, 159, 168, 168, 193, 193, 198, 198, 203, 203, 205, 205, 213, 213, 218, 218, 225, 225, 242, 242, 252, 252, 260, 260, 267, 267, 292, 292, 326, 326]}, "dispersion_cm-1": {"(ζ, 0, 0)": {"ζ = 0": [0, 0, 0, 125, 133, 136, 154, 160, 162, 164, 170, 174, 181, 187, 196, 198, 208, 210, 211, 213, 216, 232, 235, 235, 237, 241, 242, 257, 257, 264, 275, 288, 290, 291, 364, 375], "ζ = 1/4*": [71, 73, 109, 134, 147, 152, 156, 161, 165, 169, 171, 175, 182, 193, 201, 207, 210, 213, 216, 216, 217, 221, 228, 229, 235, 237, 247, 255, 262, 265, 268, 284, 285, 287, 348, 358], "ζ = 1/2": [117, 120, 139, 140, 142, 151, 156, 165, 172, 180, 190, 190, 192, 193, 200, 200, 202, 209, 213, 215, 221, 229, 232, 233, 238, 243, 245, 251, 255, 261, 266, 282, 284, 295, 321, 330]}, "(ζ, ζ, 0)": {"ζ = 0": [0, 0, 0, 125, 133, 136, 154, 160, 162, 164, 170, 174, 181, 187, 196, 198, 208, 210, 211, 213, 216, 232, 235, 235, 237, 241, 242, 257, 257, 264, 275, 288, 290, 291, 364, 375], "ζ = 1/3*": [125, 139, 149, 154, 155, 157, 158, 160, 163, 182, 185, 194, 194, 198, 199, 202, 206, 208, 211, 213, 217, 217, 233, 234, 240, 240, 240, 245, 248, 259, 263, 280, 298, 306, 317, 323], "ζ = 1/2": [117, 120, 139, 140, 142, 151, 156, 165, 172, 180, 190, 190, 192, 193, 200, 200, 202, 209, 213, 215, 221, 229, 232, 233, 238, 243, 245, 251, 255, 261, 266, 282, 284, 295, 321, 330]}, "(0, 0, ζ)": {"ζ = 0": [0, 0, 0, 125, 133, 136, 154, 160, 162, 164, 170, 174, 181, 187, 196, 198, 208, 210, 211, 213, 216, 232, 235, 235, 237, 241, 242, 257, 257, 264, 275, 288, 290, 291, 364, 375], "ζ = 1/4*": [39, 40, 63, 107, 113, 147, 157, 162, 163, 168, 172, 173, 176, 177, 195, 195, 201, 206, 217, 217, 231, 231, 233, 234, 238, 241, 247, 252, 254, 268, 274, 281, 290, 291, 366, 374], "ζ = 1/2": [76, 76, 78, 78, 119, 119, 161, 161, 163, 163, 170, 170, 186, 186, 189, 189, 200, 200, 223, 223, 227, 227, 235, 235, 245, 245, 248, 248, 264, 264, 272, 272, 291, 291, 371, 371]}}, "density_of_states": {"bin_width_cm-1": 20, "percent_of_modes": [0, 0, 0, 1, 1, 2, 5, 9, 12, 10, 17, 11, 11, 7, 6, 1, 2, 2, 1]}, "mean_frequency_cm-1": 212, "mean_frequency_by_element_cm-1": {"Ti": 209, "Mn": 213}, "debye_temperature_of_the_mean_frequency_K": 406, "widest_gap_cm-1": 0, "zero_point_energy_meV_per_atom": 39.4, "vibrational_free_energy_meV_per_atom": {"50 K": 39, "100 K": 37, "200 K": 25, "298 K": 2, "600 K": -110, "1000 K": -317}, "vibrational_entropy_J_per_K_mol_atoms": {"50 K": 1.0, "100 K": 6.2, "200 K": 17.9, "298 K": 26.6, "600 K": 43.2, "1000 K": 55.8}, "isochoric_heat_capacity_J_per_K_mol_atoms": {"50 K": 3.3, "100 K": 12.4, "200 K": 20.5, "298 K": 22.8, "600 K": 24.4, "1000 K": 24.7}, "isochoric_specific_heat_at_298_K_J_per_g_K": 0.433, "mean_on_site_force_constant_N_per_m": {"Ti": 128, "Mn": 161}, "rms_displacement_along_one_axis_at_298_K_Å": {"Ti": 0.068, "Mn": 0.067}, "rms_displacement_along_one_axis_at_0_K_Å": {"Ti": 0.042, "Mn": 0.04}, "rms_displacement_by_axis_at_298_K_Å": {"Ti": {"c": 0.066, "perpendicular to c": 0.069}, "Mn": {"c": 0.073, "perpendicular to c": 0.064}}}, "ground_state": {"method": "r²SCAN", "program": "dft", "energy_above_hull_meV_per_atom": 0, "magnetic_order": "antiferromagnetic"}, "notes_on_the_results": {"notes": ["The zone's boundary is listed only where a wave doubles the cell. The softest mode there has 73% of its kinetic energy on Mn and 27% on Ti, and moves the atoms mostly perpendicular to c. Mn moves furthest.", "The spectrum has no gap wider than 6 cm⁻¹.", "The forces are those of its calculated antiferromagnetic order at 0 K.", "The remaining notes are on the crystal's structure and ground state.", "Its volume ends 6% larger than in the measured structure from which it began, which is beyond the usual error.", "In its magnetic order, a distortion strains the crystal by up to 1.7% and shifts atoms by up to 0.09 Å, which is averaged out in the structure that is given."]}, "run_times": {"this_property": ["r²SCAN single point, 55 runs (spin-polarised): from 50 s (24 atoms, 336 k-points) to 14 min (48 atoms, 168 k-points) on 16 vCPUs (AMD EPYC), summing to 5.2 h.", "phonopy, phonon spectrum and thermal properties from given force constants (12 atoms): 2 s on 4 vCPUs (Intel Xeon).", "phonopy, phonon density of states from given force constants (12 atoms): 1 s on 4 vCPUs (Intel Xeon).", "phonopy, phonon dispersion from given force constants (12 atoms): 1 s on 4 vCPUs (Intel Xeon).", "Together these used 83 vCPU-hours."]}}